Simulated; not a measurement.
{"formula": "HfZr2Ni2Pd2As4", "space_group": "Pm", "property": "orbital make-up of the electronic states", "method": {"name": "r²SCAN, with Löwdin's projections of the states", "program": "our DFT code", "known_error": "In our tests on 61 crystals, our DFT code and VASP agreed within 0.05 eV on a centre and 1 point on a share nine times in ten, but another choice of orbitals often changes a share by 10 to 60% of itself, and typically moves a centre by 0.1 eV, or by 0.3 for an early metal's d and 0.7 for a metal's p."}, "notes": ["Our DFT code projects the states on free atoms' orbitals, made orthogonal by Löwdin's method, and our own script averages over energy, so counts and shares are approximate.", "A shell's centre is the mean energy of the middle 80% of its filled states, over all its element's atoms, and its marks are the means around their 10% and 90% points. Its count includes its share of the bonds, so a formally empty shell has one too.", "Energies are from the Fermi level, and states are counted down to −12 eV, or −17 for Hf 5d, Zr 4d, As 4s and As 4p. A shell may have gaps between its marks, so its centre is a mean and needn't be a level. Weight in a distant band can pull a mark far out, and the centre too.", "Densities of states are of both spins, and are converged to about 5%, except beside narrow peaks and in dips. Those at the Fermi level are averaged over about 0.1 eV, so beside a steep edge they take in its tail.", "The rest of the states lies in shells that aren't named, such as most elements' outer s, or in no orbital, as between the atoms. Most metals' empty p shells aren't projected on, so their neighbours' counts and shares take in part of that weight.", "These states are calculated without spin–orbit coupling, which would split Hf 5d."], "structure": {"cell": {"a": 6.49, "b": 3.852, "c": 7.509, "beta": 91.28}, "sites": [["Hf", "1a", 0, 0, 0], ["Zr", "1a", 0.4988, 0, 0.1372], ["Zr", "1b", 0.9397, 0.5, 0.6321], ["Ni", "1a", 0.6121, 0, 0.7651], ["Ni", "1b", 0.3223, 0.5, 0.8746], ["Pd", "1a", 0.1011, 0, 0.3844], ["Pd", "1b", 0.8194, 0.5, 0.2559], ["As", "1a", 0.2414, 0, 0.7038], ["As", "1a", 0.6831, 0, 0.4593], ["As", "1b", 0.2217, 0.5, 0.1853], ["As", "1b", 0.6995, 0.5, 0.9287]], "relaxed_in": "r²SCAN", "starting_structure": "a calculated one from the Open Quantum Materials Database"}, "values": {"filled_shells": {"Hf 5d": {"electrons_per_atom": 3.1, "centre_eV": -3.16, "lower_mark_eV": null, "upper_mark_eV": -0.7}, "Zr 4d": {"electrons_per_atom": 3.1, "centre_eV": -3.0, "lower_mark_eV": -7.7, "upper_mark_eV": -0.7}, "Ni 3d": {"electrons_per_atom": 8.9, "centre_eV": -2.18, "lower_mark_eV": -4.0, "upper_mark_eV": -0.9}, "Pd 4d": {"electrons_per_atom": 9.2, "centre_eV": -3.71, "lower_mark_eV": -5.5, "upper_mark_eV": -1.8}, "As 4s": {"electrons_per_atom": 1.5, "centre_eV": -12.1, "lower_mark_eV": -13.0, "upper_mark_eV": -7.9}, "As 4p": {"electrons_per_atom": 3.8, "centre_eV": -4.23, "lower_mark_eV": -6.4, "upper_mark_eV": -1.3}}, "states_at_the_fermi_level_per_eV_per_atom": 0.12, "mean_states_per_eV_per_atom_in_ranges_from_the_fermi_level": {"−1.5 to 0 eV": 0.61, "−0.3 to 0 eV": 0.17, "0 to 0.3 eV": 0.31, "0 to 1.5 eV": 0.46}, "shares_at_the_fermi_level_percent": {"Zr 4d": 29, "Ni 3d": 20, "As 4p": 19, "Hf 5d": 15, "Pd 4d": 10, "As 4s": 1, "the rest": 5}, "states_at_the_fermi_level_per_eV_per_atom_of_its_element": {"Hf 5d": 0.2, "Zr 4d": 0.19, "Ni 3d": 0.13, "Pd 4d": 0.069, "As 4s": 0.004, "As 4p": 0.061}}, "ground_state": {"method": "r²SCAN", "program": "our DFT code", "energy_above_hull_meV_per_atom": 28, "magnetic_order": "none"}, "notes_on_the_results": {"notes": ["Part of Hf 5d lies far down, among the s bands, which pull its lower mark down to −8.4 eV, so that isn't given as a value.", "Within 1.5 eV of the Fermi level the density of states, per eV and atom and averaged over about 0.1 eV, is highest (0.90) at the lower end of that range. Within 1.5 eV of the Fermi level it is lowest (0.12) at −0.05 eV."]}, "run_times": {"this_property": ["Our DFT code, r²SCAN single point with density of states (11 atoms, 270 k-points, 1,530-point k-mesh for the density of states): 69 s on 16 vCPUs (AMD EPYC)."]}}